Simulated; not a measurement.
{"formula": "CaPaV2O8", "space_group": "I-4m2", "property": "Bader charges", "method": {"name": "r²SCAN, with Bader's analysis of the density", "program": "our DFT code", "known_error": "In our tests on over 100 crystals, our DFT code's and VASP's mean charges of an element differed by 0.01 e in the median, and by about 0.3 e at most, in perchlorates, where our DFT code's match a calculation with all the electrons."}, "notes": ["Sites are numbered by element in the order of the structure's list, and are given only where an element's atoms differ by 0.05 e or more.", "A Bader charge is not an oxidation state: in a salt it's usually smaller, and in an alloy it also counts how the atoms share the space.", "Our own script averages the atoms' charges, and gives any maximum of the density on a bond between two like atoms of a non-metal or metalloid to those atoms.", "Electrons between the atoms, as in an electride, count as an atom's unless the density has a maximum there.", "The values leave out spin–orbit coupling.", "The remaining notes are on the crystal's structure and ground state.", "Few compounds of Pa have been made, so a missing competing phase is likelier than usual.", "Without a U, r²SCAN can turn an insulating oxide or halide with moments into a metal.", "r²SCAN can give a metal moments that are too large, or that the real one lacks, and can choose the wrong order."], "caution": "The crystal's structure or ground state is in some doubt; see the notes after the results.", "structure": {"cell": {"a": 7.126, "c": 6.385}, "sites": [["Ca", "2a", 0, 0, 0], ["Pa", "2c", 0, 0.5, 0.25], ["V", "2b", 0, 0, 0.5], ["V", "2d", 0, 0.5, 0.75], ["O", "8i", 0.1957, 0, 0.6677], ["O", "8i", 0.3204, 0, 0.0731]], "relaxed_in": "r²SCAN", "starting_structure": "a calculated one from the Alexandria database"}, "values": {"mean_charges_e": {"Ca": 1.64, "Pa": 2.99, "V": 2.2, "O": -1.13}, "charges_of_unlike_sites_e": {"V1": 2.16, "V2": 2.25}, "mean_basin_volumes_Å3": {"Ca": 11.2, "Pa": 15.3, "V": 7.8, "O": 15.0}}, "ground_state": {"method": "r²SCAN", "program": "our DFT code", "energy_above_hull_meV_per_atom": 22, "magnetic_order": "ferromagnetic"}, "notes_on_the_results": {"notes": ["The remaining notes are on the crystal's structure and ground state.", "The V ions lie on a symmetry axis and, by a rough count from the net moment, may have their d level partly filled, and no run started from a Jahn–Teller distortion that alternates from ion to ion. So r²SCAN could have missed a gap that needs such a distortion, or an order of the orbitals or charges.", "The ground state's Fermi level lies about 0.3 eV above a gap of about 2.9 eV, with 1 electron between them for every 12 atoms."]}, "run_times": {"this_property": ["Our DFT code, r²SCAN single point with Bader charges (12 atoms, 576 k-points, spin-polarised): 44 s on 16 vCPUs (Intel Xeon)."]}}